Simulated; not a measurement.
{"formula": "Rb2SrZn2O4", "space_group": "C2/m", "property": "relaxed structure and formation energy", "method": {"name": "r²SCAN", "program": "dft", "known_error": "On oxides and halides in our tests, it missed measured formation enthalpies by 0.07 eV per atom and volumes by 1% on average. Its competing phases and elements may have used any of our builds. Put on one zero, their energies agreed within 0.13 meV per atom in nine of ten, but about one magnetic run in fifty ended in another state."}, "notes": ["A learned potential took the relaxation's first steps, and DFT finished it. No distortion of lower symmetry was looked for, except any that an order of spins or orbitals brings, so the crystal may be unstable against one.", "The hull is built from a list of measured and predicted phases of these elements, in the same method. Most of those were relaxed by a learned potential and then loosely by DFT, which in a few left the potential's cell as it was.", "A label such as O1 counts that element's sites, in the structure's order.", "The formation energy is relative to bcc Rb, fcc Sr (ferromagnetic in r²SCAN, unlike the real metal; the moments lower that metal by about 8 meV per Sr atom), hcp Zn and O₂ molecules.", "Our list of phases has no other structure of this formula, so none was compared.", "The gap of an oxide of Zn, Cd, In or tetravalent Sn in r²SCAN is often half the real one."], "values": {"formation_energy_eV_per_atom": -1.804, "energy_above_hull_meV_per_atom": 33, "cohesive_energy_eV_per_atom": 3.76, "band_gap_eV": 2.3, "gap_is_direct": true, "least_direct_gap_eV": 2.3, "density_g_per_cm3": 4.79, "volume_Å3_per_atom": 17.45, "magnetic_order": "none", "dimensions_of_bonding": 3, "is_polar": false, "nearest_neighbours_Å": {"Zn–O": 1.9, "Sr–O": 2.48, "Rb–O": 3.02}, "neighbours": {"Rb": "7 O (4 at 3.02, 2 at 3.14 and 1 at 3.37 Å), 2 Zn at 3.29 Å and 1 Rb at 3.30 Å [1 more O at 3.79 Å]", "Sr": "6 O (4 at 2.48 and 2 at 2.66 Å) [SrO₆ octahedron, angles 78 to 102°]", "Zn": "4 O (1 at 1.90, 1 at 2.02 and 2 at 2.07 Å) and 2 Zn at 2.70 Å [ZnO₄ tetrahedron, angles 97 to 123°]", "O1": "3 Zn (1 at 2.02 and 2 at 2.07 Å), 1 Sr at 2.66 Å and 3 Rb (2 at 3.14 and 1 at 3.37 Å)", "O2": "1 Zn at 1.90 Å, 2 Sr at 2.48 Å and 4 Rb at 3.02 Å"}, "shortest_distances_of_other_pairs_Å": {"Sr–Zn": 3.05, "Rb–Sr": 3.44, "Sr–Sr": 3.57}, "lowest_mixture_of_other_formulas": [{"formula": "Rb2Zn3O4", "space_group": "C2/c", "share_of_atoms": 0.5, "formation_energy_eV_per_atom": -1.559, "structure_is_from": "the Materials Project"}, {"formula": "Rb2ZnO2", "space_group": "P2_1/c", "share_of_atoms": 0.278, "formation_energy_eV_per_atom": -1.429, "structure_is_from": "the Materials Project"}, {"formula": "SrO", "space_group": "Fm-3m", "share_of_atoms": 0.222, "formation_energy_eV_per_atom": -2.976, "structure_is_from": "the Materials Project"}], "energy_above_that_mixture_meV_per_atom": 33}, "structure": {"cell": {"a": 13.839, "b": 3.567, "c": 6.848, "beta": 111.68}, "sites": [["Rb", "4i", 0.1249, 0, 0.538], ["Sr", "2a", 0, 0, 0], ["Zn", "4i", 0.3278, 0, 0.0326], ["O", "4i", 0.2068, 0, 0.131], ["O", "4i", 0.4683, 0, 0.2218]], "relaxed_in": "r²SCAN", "before_relaxation": {"source": "a calculated one from the Alexandria database", "space_group": "C2/m", "cell": {"a": 14.057, "b": 3.617, "c": 6.997, "beta": 111.91}, "sites": [["Rb", "4i", 0.125, 0, 0.5411], ["Sr", "2a", 0, 0, 0], ["Zn", "4i", 0.328, 0, 0.0326], ["O", "4i", 0.2073, 0, 0.1323], ["O", "4i", 0.4694, 0, 0.2199]]}}, "notes_on_the_results": {"notes": ["Through its 6 O, Sr shares edges with 2 Sr and 4 Zn, and corners with 2 Zn. Through its 4 O, Zn shares edges with 2 Sr and 2 Zn, and corners with 1 Sr and 2 Zn (Zn–O–Zn 119°). That count leaves out Rb.", "No moments survive from a start with parallel spins.", "The band gap is direct, at Γ."]}, "run_times": {"relaxation_and_ground_state": ["The learned potential PET-MAD, first guess at the structure, which DFT may not use (9 atoms): 14 s on 4 vCPUs (AMD EPYC).", "r²SCAN single point, 2 runs (9 atoms): 12 s (60 k-points, spin-polarised) and 15 s (288 k-points) on 4 vCPUs (Intel Xeon).", "r²SCAN relaxation (9 atoms, 60 k-points, 5 steps): 17 s on 4 vCPUs (Intel Xeon).", "r²SCAN single point with band energies, 2 runs (9 atoms, 60 k-points): 5 s (bands at 5 k-points) and 11 s (bands at 112 k-points) on 4 vCPUs (AMD EPYC).", "Together these used 4.9 vCPU-minutes."]}}